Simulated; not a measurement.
{"formula": "AgSe5", "space_group": "Cc", "property": "plasma frequency and Fermi velocity", "method": {"name": "r²SCAN+rVV10", "program": "The DFT code and BoltzTraP2 26.3.1", "known_error": "In our tests on 28 metals, its plasma frequencies missed the measured ones by 13% in the median and were mostly too high, most of all in the magnets Fe and FeSn, at 1.7 and 2.6 times the measured."}, "notes": ["BoltzTraP2 interpolated the bands from 498 irreducible k-points. The sums over the Fermi surface are at 300 K, without spin–orbit coupling. The plasma frequency is Drude's, unscreened. All electrons are taken to have one mean free path λ, which isn't calculated. Correlations that make electrons heavier are left out."], "structure": {"cell": {"a": 6.016, "b": 17.18, "c": 6.482, "beta": 95.77}, "sites": [["Ag", "4a", 0, 0.0188, 0], ["Se", "4a", 0.1634, 0.1973, 0.3678], ["Se", "4a", 0.2121, 0.4464, 0.7539], ["Se", "4a", 0.2618, 0.1326, 0.9354], ["Se", "4a", 0.3105, 0.0947, 0.5943], ["Se", "4a", 0.277, 0.3167, 0.8618]], "relaxed_in": "r²SCAN+rVV10", "starting_structure": "a calculated one from the Alexandria database"}, "values": {"plasma_frequency_eV": 1.18, "rms_fermi_velocity_1e5_m_per_s": 1.98, "resistivity_times_mean_free_path_1e-16_ohm_m2": 77.8, "lowest_plasma_frequency_eV": 0.69, "highest_plasma_frequency_eV": 1.66, "resistivity_times_mean_free_path_along_best_axis_1e-16_ohm_m2": 45.1, "resistivity_times_mean_free_path_along_worst_axis_1e-16_ohm_m2": 170}, "ground_state": {"method": "r²SCAN+rVV10", "program": "dft", "energy_above_hull_meV_per_atom": 138, "magnetic_order": "none"}, "notes_on_the_results": {"notes": ["The plasma frequency is 1.66 eV at 16° from c, 0.97 at 16° from the normal to the bc plane and 0.69 along b, with a root mean square of 1.18. On their own k-mesh, these sums have 0.38 states per eV and atom at the Fermi level.", "The resistivity times λ is 45.1 × 10⁻¹⁶ Ω m² at 19° from c, 95.3 at 19° from the normal to the bc plane and 170 along b, with a harmonic mean of 77.8."]}, "run_times": {"this_property": ["r²SCAN+rVV10 single point with band energies, 5 runs (12 atoms, 144 k-points): from 23 s (bands at 77 k-points) to 62 s (bands at 498 k-points) on 16 vCPUs (AMD EPYC), summing to 4.0 min.", "BoltzTraP2, band interpolation and Boltzmann transport, 3 runs (12 atoms, 4 bands): from 2 s (77 irreducible k-points) to 2 s (498 irreducible k-points) on 4 vCPUs (AMD EPYC), summing to 6 s.", "Together these used 64 vCPU-minutes."]}}